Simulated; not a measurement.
{"formula": "SmNbO4", "space_group": "C2/c", "property": "orbital make-up of the electronic states", "method": {"name": "r²SCAN, with Löwdin's projections of the states", "program": "our DFT code", "known_error": "In our tests on 61 crystals, our DFT code and VASP agreed within 0.05 eV on a centre and 1 point on a share nine times in ten, but another choice of orbitals often changes a share by 10 to 60% of itself, and typically moves a centre by 0.1 eV, or by 0.3 for an early metal's d and 0.7 for a metal's p."}, "notes": ["Our DFT code projects the states on free atoms' orbitals, made orthogonal by Löwdin's method, and our own script averages over energy, so counts and shares are approximate.", "A shell's centre is the mean energy of the middle 80% of its filled states, over all its element's atoms, and its marks are the means around their 10% and 90% points. Its count includes its share of the bonds, so a formally empty shell has one too.", "What a shell has below the lowest energy that is counted, as in the 2s bands of N, O and F, is left out, so its count can be short.", "Energies are from the valence-band top, and states are counted down to −12 eV. A shell may have gaps between its marks, so its centre is a mean and needn't be a level. Weight in a distant band can pull a mark far out, and the centre too.", "The shares of the highest filled and the lowest empty state are means over any states that are degenerate with them. Those within 0.3 eV can differ, since a flatter band nearby can outweigh that state.", "The rest of the states lies in shells that aren't named, such as most elements' outer s, or in no orbital, as between the atoms. Most metals' empty p shells aren't projected on, so their neighbours' counts and shares take in part of that weight.", "The d shell of Sm is wide enough to take in part of the neighbours' states, so its weight in the filled states can be too high.", "The remaining notes are on the crystal's structure and ground state.", "Sm is calculated as trivalent, with its 4f electrons held in the core, so their moment and levels are left out. Its PAW file is pslibrary's, regenerated with an added f projector that was set by agreement with VASP.", "Sm's empty 4f level may really lie below the conduction band, and narrow the gap.", "The gap in r²SCAN is usually too narrow, unless a real 4f level lies inside it."], "structure": {"cell": {"a": 7.204, "b": 11.203, "c": 5.151, "beta": 131.66}, "sites": [["Sm", "4e", 0, 0.1285, 0.25], ["Nb", "4e", 0, 0.6075, 0.25], ["O", "8f", 0.1553, 0.2916, 0.6604], ["O", "8f", 0.2437, 0.4671, 0.1927]], "relaxed_in": "r²SCAN", "starting_structure": "a calculated one from the Materials Project"}, "values": {"filled_shells": {"Sm 5d": {"electrons_per_atom": 1.1, "centre_eV": -2.78, "lower_mark_eV": -4.1, "upper_mark_eV": -1.0}, "Nb 4d": {"electrons_per_atom": 2.6, "centre_eV": -3.31, "lower_mark_eV": -4.2, "upper_mark_eV": -1.8}, "O 2p": {"electrons_per_atom": 4.8, "centre_eV": -2.02, "lower_mark_eV": -3.9, "upper_mark_eV": -0.5}}, "shares_within_0.3_eV_of_the_valence_band_top_percent": {"O 2p": 96, "Sm 5d": 1, "Nb 4d": 1, "the rest": 2}, "shares_within_0.3_eV_of_the_conduction_band_bottom_percent": {"Nb 4d": 68, "O 2p": 15, "Sm 5d": 13, "the rest": 4}, "shares_of_the_highest_filled_state_percent": {"O 2p": 98, "Sm 5d": 1, "the rest": 2}, "shares_of_the_lowest_empty_state_percent": {"Nb 4d": 66, "Sm 5d": 24, "O 2p": 5, "the rest": 4}}, "ground_state": {"method": "r²SCAN", "program": "our DFT code", "energy_above_hull_meV_per_atom": 0, "magnetic_order_without_4f_moments": "none"}, "run_times": {"this_property": ["Our DFT code, r²SCAN single point with density of states (12 atoms, 6×6×6 k-mesh, 12×12×12 k-mesh for the density of states): 27 s on 16 vCPUs (AMD EPYC)."]}}